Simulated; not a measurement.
{"film": "Mo3Si", "face": "Mo₃Si(110)", "precursor": "MoBr4", "co_reactants": ["SiH4"], "about": "A calculated cycle of thermal atomic layer deposition (ALD), in growth on one face of the film itself, so it says nothing of nucleation on another material. Its values are calculated, and use a measurement only where they say so. The precursor and the process may never have been tried, and volatility wasn't calculated. * marks an adsorbed species, (g) a gas and (s) a solid. Formulas show which atoms are joined, and no multiple bonds.", "caveat": "In rev-vdW-DF2's tests of this slab with Cl, CO and an adatom, a finer k-mesh than the energies' moved an energy of adsorption by up to 0.008 eV (0.5%), a wider cell (where the site was the same) by 0.005 eV (0.3%), and more held layers by 0.05 eV (3.1%), where the percentages are of those energies' mean size.", "series": ["Thermal ALD on Mo₃Si(110) with SiH4, in which the metal's precursor changes", "Thermal ALD on Mo₃Si(110) from MoBr4, in which the co-reactant changes", "Thermal ALD from MoBr4 and SiH4, in which the film or its face changes"], "conditions": "MoBr4 at 10 Pa for 2 s, then SiH4 at 100 Pa for 10 s, each followed by 5 s in vacuum.", "method": {"slab": "The slab was cut from the crystal at rev-vdW-DF2's lattice (a = 4.891 Å), and is 6.7 Å thick, with its lowest 44% of atoms held and Si outermost. In rev-vdW-DF2 it had the lowest surface energy of 15 endings of 5 low-index faces that aren't polar, each in its smallest cell, at chemical potentials midway between those of the film's equilibria with its two neighbouring solids.", "dft": "Plane-wave PAW DFT in our DFT code. Each adsorbed fragment and each step was calculated alone on a slab about 11 to 14 Å wide. Learned potentials proposed poses and paths, and rev-vdW-DF2 gave the structures and the adsorbates' harmonic vibrations. r²SCAN+rVV10, optB88-vdW and RPBE are single points on those. optB88-vdW is close kin to rev-vdW-DF2, so their agreement shows little. RPBE has no dispersion, and can leave a molecule unbound on those structures, which acts as a false barrier to its landing, so its kinetics means little for bulky precursors.", "network": "The steps were listed by rule: the loss of each ligand, the scissions of small fragments, chosen transfers of H and of ligands, and the ways to volatile products. A step outside that list may be faster. A metal complex or silane that any of our cycles doses is taken only in the pose in which it lands, even where a step makes it on the face. Some have a form that is lower by 0.2 to about 2 eV, so such a step can be far too slow.", "rates": "Harmonic transition-state theory, on the adsorbates' own modes less a saddle's lowest, with those under 50 cm⁻¹ raised to that, and ideal gases with their full entropy. There's no tunnelling, and equivalent paths count once. Diffusion and a molecule's landing in its adsorbed state are assumed to have no barrier. An atom joins or leaves a solid, with no barrier, as a bare adatom. On a flat face a lone one usually lies well above the solid, so the last ligand may leave more easily at a real step or island. A metal atom can also do so with one of the face's O, as at a kink, and in a further run with one halogen. Either can give etching, which may or may not be real. Where DFT's layers of a compound film's own elements, or of Al or Zn, gather into islands, atoms also pass straight between those and the solids, which can speed etching as well as growth, though a step's values are a lone adatom's. Other atoms first have to leave theirs.", "simulation": "Our own mean-field rate equations, with 15 sites a nm² and nothing fitted to measurements, ran from the clean face for up to 100 cycles. Residues can go on building up for thousands, so even a growth that isn't marked as still changing may later fall, or stop. By-products never return, one with a metal, Si or B but no C or H leaves no faster than its vapour pressure in that functional allows (where it isn't also a reactant, and the calculated solids and 100 Pa of O2 can make it up; RPBE's is often many powers of ten above the others', and can give false etching), and the face keeps its structure. In a cycle, residues stay on top and block the face, and a solid that their chemical potentials favour is only noted. The precursor was also run by itself, on the steps that all its cycles on this face share, and once more with its metal's carbides, nitrides, oxides and phosphides free to grow and one atomic layer of the film within reach. Any carbon of its own can also become graphite, with no barrier, in a third such run, and in no other. In those three its own O, and its N except on a nitride, are crowded as its other fragments are. No other solid has a surface of its own, so the model can miss the growth of an oxide that ends a real window. The cycles ended sooner only where they repeated exactly, or were very slow to integrate. Any others are marked as still changing if their deposit varied by over 5% plus 0.005 atoms a nm² in the last 30, unless they swing. A swing's mean can depend on the time steps. The metal and each calculated compound of the film's two elements can grow, with no barrier to nucleation or to mixing, though a bare metal atom reaches a compound only through its pure solid, and one atomic layer of the earlier film can react in each cycle, or in the whole of a reactant's run by itself. Many windows rest on that depth. Si or B that nothing takes up stays adsorbed, so its dose limits itself by assumption. Bare foreign adatoms that are under 1e-20 a site name no solid, unless the face also holds islands of them, or bare carbon chains.", "crowding": "A fragment's binding weakens as in DFT's layers of it, or of one with the same two or more atoms other than H, and steeply beyond the densest, which a small cell can make too sharp for a large ligand. Any other, and NH3, is raised by the layer's spreading pressure times its van der Waals footprint, and if it's volatile by at most its binding. Any attraction in DFT's layers is left out, unless single atoms gather into islands. A gas with a calculated vapour pressure counts as volatile above 1e-4 Pa, a sharp switch that can itself start or stop the growth. Only this cycle's own layers lend their curves, so another cycle on this face may crowd the same fragment differently. A molecule that may lie on top of the layer takes almost no room, so one that evaporates slowly can pile up past a layer. A metal complex's saddle is raised as its reactants are, and any other by the mean of its two sides. There are no hydrogen bonds between unlike species, so NH3 and H2O are hindered too much. In 5678 of our rev-vdW-DF2 calculations of a fragment or a saddle in a layer of another, made after this rule was chosen, the mean rise was 0.52 eV, and 0.80 eV by this rule, whose mean error was 0.50 eV (77% of the rises' mean size). 40% of those layers were of O, CO, Cl or F, and 75% on pure metals. A full layer can jam, since a step's products need their whole size in it, which can give a false lack of growth. Growth can be very sensitive to those sizes: making one residue 7% smaller cut one cycle's a hundredfold, and giving fragments that differ only in H their own sizes, in place of one, moved some onsets by over 200 K, in several functionals alike. The model also assumes that H crowds only H, that bare metal atoms crowd only each other, that a co-reactant's own O, N, halogen, Si, B, Al or Zn species crowd only each other (but for O beside a halide or oxide precursor), and that all the rest crowd each other. In DFT's layers those groups do crowd each other. The assumption stands in for a real layer's defects and for reactions on top of it, so the groups' amounts can add up to more than a real face holds. One further run has a single group."}, "checks_against_measurements": ["This model missed our pass mark against published processes (70% of each outcome right, and temperatures within 50 K, better than guessing their median and 75% in order). So did an earlier version, whose cases guided its changes. It ran at its own doses, on flat faces, and is fitted to no case, but wasn't built blind to any. Growth counted, self-limited or not, at any temperature that the paper tried, unless one foreign solid stayed favoured. The figures are rev-vdW-DF2's. Its new cases are too few for a pass. Of 6 processes that grew the metal, it grew it in 3, but all of those are just old cases with one more dose. In 6 that grew an oxide or a nitride, it grew no metal, but nothing else either. For 7 precursors, its temperatures of decomposition were a mean 219 K from the published ones (42% of the absolute temperature; +162 K with its sign), or 120 K (23%; +40 K) if their carbon can become graphite, against 85 K for guessing their median. Many of the published ones are only upper bounds, and one is disputed. On the old cases, which are no test of the changes, it grew the metal in 19 of the 24 that did (RPBE in 4, and rev-vdW-DF2 in 2 if every adsorbate crowds every other), and wrongly in 3 of the 11 that didn't. It was off by 78 K (16%; +58 K) in 18 lowest reported temperatures of growth, against 47 K for guessing, and by 267 K (50%; +255 K) in 8 of decomposition, or 126 K (24%; +37 K) with graphite, against 86 K. Temperatures outside 50 to 650 °C count as those ends, and without graphite 9 of the 15 precursors didn't decompose below 650 °C. Most of the processes that grew the metal burn the ligands of Ru, Rh or Ir, and none confirms the model's growth from a chloride, or of a silicide or an aluminide.", "Against the tabulated enthalpies of 26 whole reactions of 12 precursors (halides, carbonyls and RuO₄), for each molecule of precursor, the mean absolute error was 1.57 eV (47% of the mean size) in rev-vdW-DF2, 1.59 (47%) in r²SCAN+rVV10, 1.94 (57%) in optB88-vdW and 1.76 (52%) in RPBE. Every one was too far uphill in every method, so the methods' spread doesn't show this error. VASP repeated three of them in all but RPBE, and was a further 0.05 to 0.36 eV uphill (2% to 13% of the error). In rev-vdW-DF2, 93 differences between them of over 0.3 eV (5.1 on average) were 15% off, and 95% had the right sign. So rev-vdW-DF2 missed our pass mark (0.5 eV and 15%). For 3 that burn two precursors' ligands, the mean absolute error was 5.53 eV (8.9% of the mean size) in rev-vdW-DF2, 4.46 (7.1%) in r²SCAN+rVV10, 5.67 (9.1%) in optB88-vdW and 4.88 (7.8%) in RPBE. So rev-vdW-DF2 missed our pass mark (the same).", "Against 15 barriers of small molecules on Ru, Rh, Ir and NiAl, derived from measurements (three are those of functionals that match molecular beams, one of them RPBE), the mean absolute error was 0.41 eV (46% of the mean size) in rev-vdW-DF2, 0.50 (55%) in r²SCAN+rVV10, 0.35 (39%) in optB88-vdW and 0.16 (18%) in RPBE. On average rev-vdW-DF2 put the 7 from the gas 0.56 eV (77%) too low, the 5 splittings on the surface 0.29 eV (31%) too low and the 3 recombinations 0.28 eV (22%) too high. In rev-vdW-DF2, 29 differences between them of over 0.2 eV (0.87 on average) were 58% off, and 86% had the right sign. So rev-vdW-DF2 missed our pass mark (0.2 eV and 25%, with differences under 50% off and 85% right in sign). RPBE met it. Trends between faces are barely tested. No measured case had a halogen, a precursor or a large ligand, or was on Mo or a silicide.", "Against 9 binding energies of H, O and small molecules on Ru, Rh and Ir, derived from measurements, the mean absolute error was 0.33 eV (29% of the mean size) in rev-vdW-DF2, 0.49 (43%) in r²SCAN+rVV10, 0.33 (29%) in optB88-vdW and 0.29 (25%) in RPBE. In rev-vdW-DF2, all of them were too strong. RPBE's error is mostly that of NH₃ and two alkanes, which it binds too weakly or not at all. In rev-vdW-DF2, 7 differences between them of over 0.2 eV (0.61 on average) were 25% off, and 100% had the right sign. So rev-vdW-DF2 missed our pass mark (0.2 eV and 25%, with differences under 50% off and 85% right in sign). Trends between faces are barely tested. No measured case had a halogen, a precursor or a large ligand, or was on Mo or a compound."], "this_network": {"fragments": 25, "steps": {"with a saddle": 29, "with an estimated top": 3, "dropped, since a fragment of theirs falls apart by itself": 1, "left out for want of a value": 1}, "layers": 6, "left_out": ["SiBr* + H* → HBr* + Si*"]}, "how_steps_are_given": "Each functional's list is the reaction energy and the barrier (electronic, in eV), and log10 of the rate constant per second at 200, 300 and 400 °C. All are for the bare face, and count from reactants that lie apart, so crowding changes them. A rate is the constant times each reactant's coverage, and a landing's is for one site at its dose's pressure. The bonds and the prefactor are rev-vdW-DF2's, and the prefactor goes with the electronic barrier at 300 °C. The lists of fastest steps rank only scissions, chosen transfers and desorption, and not additions or most other reverse steps, which may be faster.", "cycle": {"simulation": "rev-vdW-DF2's at 225 °C", "outcome": "self-limited growth, off the film's composition; a dose converts or removes nearly all of the main solid within reach, so the amounts may depend on that assumed depth", "its last cycle's balance for each Mo atom, to two figures, without traces but with side reactions, which an endless supply of gas can make huge": "MoBr4(g) + 3.7 SiH4(g) → MoSi2(s) + 0.34 SiBr4(g) + 1.2 SiBr2(g) + 0.088 SiH3Br(g) + 7.2 H2(g)", "route": "One closed route along that cycle's net flows, for one unit of MoSi2. Others run beside it, so its net reaction needn't be the balance.", "net": {"reaction": "MoBr4(g) + 4 SiH4(g) → MoSi2(s) + 2 SiBr2(g) + 8 H2(g)", "electronic energy, and free energy at 200, 300 and 400 °C with each gas at 1 bar, in eV": {"rev-vdW-DF2": [-1.43, -4.36, -4.91, -5.47], "r²SCAN+rVV10": [-0.5, -3.43, -3.98, -4.54], "optB88-vdW": [-0.75, -3.68, -4.23, -4.79], "RPBE": [-0.62, -3.55, -4.1, -4.66]}, "agreement": "The functionals agree on the sign at 300 °C, where they differ by up to 0.93 eV, or 22% of its mean size.", "by_other_methods": {"about": "Enthalpy at 298 K, partly from measurement. The gases and the solid's free atoms are in each method, in Gaussians, with rev-vdW-DF2's vibrations. The atoms condense by their elements' measured enthalpies of sublimation (CRC Handbook, 2000), and a compound forms from its elements in rev-vdW-DF2. It has no spin–orbit coupling, whose lowering of a heavy atom would put deposition further downhill. No rate or simulation uses it. Against the tabulated enthalpies of 12 reductions of gaseous halides and oxides by H₂, the mean absolute error was 0.46 eV (20% of the mean size) in ωB97M-V, 0.55 (23%) in ωB97M(2) and 0.35 (15%) in CCSD(T). So ωB97M-V missed our pass mark (0.5 eV and 15%). On the 26 reactions by which the slabs' methods were checked, the mean absolute error was 0.72 eV (21% of the mean size) in ωB97M-V, 0.85 (25%) in ωB97M(2) and 0.32 (9.4%) in CCSD(T). On the 3 that burn ligands, the mean absolute error was 1.68 eV (2.7% of the mean size) in ωB97M-V, 1.68 (2.7%) in ωB97M(2) and 0.32 (2.1%) in CCSD(T) (on the 1 that gave a value). No scored case had Rh or Ir.", "enthalpy_at_25_°C_eV": {"CCSD(T)": -2.19, "ωB97M-V": -2.22, "ωB97M(2)": -1.73}}}, "doses": [{"dose": "MoBr4", "sum": "MoBr4(g) + 13/5 Si* → 1/5 Mo5Si3(s) + 2 SiBr2(g)", "steps": [{"step": "MoBr4(g) → MoBr4*", "rev-vdW-DF2": [-3.6, 0.0, 3.6, 3.6, 3.5], "r²SCAN+rVV10": [-3.33, 0.0, 3.6, 3.6, 3.5], "optB88-vdW": [-3.52, 0.0, 3.6, 3.6, 3.5], "RPBE": [-1.73, 0.0, 3.6, 3.6, 3.5]}, {"step": "MoBr4* → MoBr3* + Br*, with no saddle by assumption", "note": "Many starts of MoBr4* fell apart as they relaxed on the learned potential PET-MAD, so the simulation lets it split and rejoin with no saddle, beside any path that has one. DFT didn't test that.", "reaction_energy_eV": {"rev-vdW-DF2": -0.58, "r²SCAN+rVV10": -0.58, "optB88-vdW": -0.52, "RPBE": -0.5}}, {"step": "MoBr3* → MoBr2* + Br*", "rev-vdW-DF2": [0.01, 0.18, 10.6, 10.9, 11.1], "r²SCAN+rVV10": [0.03, 0.22, 10.1, 10.5, 10.8], "optB88-vdW": [0.02, 0.16, 10.8, 11.1, 11.3], "RPBE": [-0.09, 0.12, 11.2, 11.4, 11.6], "bonds_at_the_saddle": "Mo–Br 4.12 Å", "log10_prefactor": 12.5}, {"step": "MoBr2* → MoBr* + Br*", "rev-vdW-DF2": [0.3, 0.4, 8.6, 9.3, 9.9], "r²SCAN+rVV10": [0.32, 0.45, 8.0, 8.9, 9.4], "optB88-vdW": [0.3, 0.37, 8.8, 9.5, 10.0], "RPBE": [0.06, 0.22, 10.4, 10.9, 11.2], "bonds_at_the_saddle": "Mo–Br 3.88 Å", "log10_prefactor": 12.8}, {"step": "MoBr* → Mo* + Br*", "rev-vdW-DF2": [0.85, 0.85, 3.4, 5.0, 6.1], "r²SCAN+rVV10": [0.94, 0.96, 2.2, 4.0, 5.3], "optB88-vdW": [0.87, 0.87, 3.2, 4.9, 6.0], "RPBE": [1.0, 1.03, 1.5, 3.4, 4.8], "bonds_at_the_saddle": "Mo–Br 4.01 Å", "log10_prefactor": 12.5}, {"step": "Mo* → Mo(s)", "reaction_energy_eV": {"rev-vdW-DF2": -1.19, "r²SCAN+rVV10": -1.27, "optB88-vdW": -1.19, "RPBE": -1.09}}, {"step": "1/2 Mo(s) + Si* → 1/2 MoSi2(s)", "times": "2", "reaction_energy_eV": {"rev-vdW-DF2": -0.33, "r²SCAN+rVV10": -0.4, "optB88-vdW": -0.3, "RPBE": -0.4}}, {"step": "5/7 MoSi2(s) → 1/7 Mo5Si3(s) + Si*", "times": "7/5", "reaction_energy_eV": {"rev-vdW-DF2": 0.2, "r²SCAN+rVV10": 0.25, "optB88-vdW": 0.17, "RPBE": 0.26}}, {"step": "Br* + Si* → SiBr*", "times": "2", "rev-vdW-DF2": [0.27, 0.46, 7.4, 8.3, 8.9], "r²SCAN+rVV10": [0.21, 0.51, 6.9, 7.9, 8.5], "optB88-vdW": [0.2, 0.42, 7.8, 8.6, 9.2], "RPBE": [-0.01, 0.41, 7.9, 8.7, 9.2], "bonds_at_the_saddle": "Si–Br 2.46 Å", "log10_prefactor": 12.3}, {"step": "SiBr* + Br* → SiBr2*", "times": "2", "rev-vdW-DF2": [0.09, 0.34, 9.1, 9.7, 10.2], "r²SCAN+rVV10": [0.12, 0.45, 7.9, 8.8, 9.4], "optB88-vdW": [0.05, 0.31, 9.5, 10.0, 10.4], "RPBE": [0.13, 0.42, 8.2, 9.0, 9.6], "bonds_at_the_saddle": "Br–Si 2.94 Å", "log10_prefactor": 12.7}, {"step": "SiBr2* → SiBr2(g)", "times": "2", "rev-vdW-DF2": [2.52, 2.52, -8.6, -4.1, -1.0], "r²SCAN+rVV10": [2.8, 2.8, -11.6, -6.6, -3.2], "optB88-vdW": [2.47, 2.47, -8.1, -3.7, -0.7], "RPBE": [1.73, 1.73, -0.3, 2.7, 4.8], "log10_prefactor": 18.0}]}, {"dose": "SiH4", "sum": "1/5 Mo5Si3(s) + 4 SiH4(g) → MoSi2(s) + 8 H2(g) + 13/5 Si*", "steps": [{"step": "SiH4(g) → SiH4*", "times": "4", "rev-vdW-DF2": [-1.39, 0.0, 5.2, 5.1, 5.1], "r²SCAN+rVV10": [-1.52, 0.0, 5.2, 5.1, 5.1], "optB88-vdW": [-1.25, 0.0, 5.2, 5.1, 5.1], "RPBE": [-0.84, 0.0, 5.2, 5.1, 5.1]}, {"step": "SiH4* → SiH3* + H*", "times": "4", "rev-vdW-DF2": [0.13, 0.2, 11.7, 12.0, 12.2], "r²SCAN+rVV10": [0.06, 0.23, 11.3, 11.7, 12.0], "optB88-vdW": [0.25, 0.25, 10.9, 11.4, 11.7], "RPBE": [0.23, 0.23, 11.1, 11.5, 11.9], "bonds_at_the_saddle": "Si–H 2.41 Å", "log10_prefactor": 13.8}, {"step": "SiH3* → SiH2* + H*", "times": "4", "rev-vdW-DF2": [0.09, 0.1, 11.9, 12.1, 12.3], "r²SCAN+rVV10": [0.13, 0.13, 11.4, 11.7, 12.0], "optB88-vdW": [0.1, 0.1, 11.8, 12.0, 12.2], "RPBE": [0.14, 0.14, 11.3, 11.6, 11.9], "bonds_at_the_saddle": "Si–H 2.32 Å", "log10_prefactor": 13.0}, {"step": "SiH2* → SiH* + H*", "times": "4", "rev-vdW-DF2": [0.23, 0.23, 10.7, 11.2, 11.5], "r²SCAN+rVV10": [0.19, 0.19, 11.1, 11.5, 11.8], "optB88-vdW": [0.29, 0.29, 10.1, 10.6, 11.1], "RPBE": [0.28, 0.28, 10.1, 10.7, 11.1], "bonds_at_the_saddle": "Si–H 2.43 Å", "log10_prefactor": 13.2}, {"step": "SiH* → Si* + H*", "times": "4", "rev-vdW-DF2": [0.02, 0.29, 10.3, 10.8, 11.1], "r²SCAN+rVV10": [0.04, 0.39, 9.2, 9.9, 10.3], "optB88-vdW": [0.14, 0.35, 9.6, 10.2, 10.6], "RPBE": [0.16, 0.37, 9.5, 10.1, 10.5], "bonds_at_the_saddle": "Si–H 1.86 Å", "log10_prefactor": 13.3}, {"step": "1/7 Mo5Si3(s) + Si* → 5/7 MoSi2(s)", "times": "7/5", "reaction_energy_eV": {"rev-vdW-DF2": -0.2, "r²SCAN+rVV10": -0.25, "optB88-vdW": -0.17, "RPBE": -0.26}}, {"step": "2 H* → H2*", "times": "8", "rev-vdW-DF2": [-0.2, 0.04, 13.0, 13.1, 13.1], "r²SCAN+rVV10": [-0.16, 0.1, 13.0, 13.1, 13.1], "optB88-vdW": [-0.27, 0.0, 13.0, 13.1, 13.1], "RPBE": [-0.3, 0.0, 13.0, 13.1, 13.1], "bonds_at_the_saddle": "H–H 1.39 Å", "log10_prefactor": 13.4}, {"step": "H2* → H2(g)", "times": "8", "rev-vdW-DF2": [0.38, 0.38, 11.6, 12.2, 12.5], "r²SCAN+rVV10": [0.45, 0.45, 10.9, 11.5, 12.0], "optB88-vdW": [0.32, 0.32, 12.2, 12.6, 12.9], "RPBE": [0.16, 0.16, 13.0, 13.1, 13.1], "log10_prefactor": 15.5}]}]}, "competing_reactions": {"fastest_steps_of_each_reactant_and_ligand": {"MoBr4*": [{"step": "MoBr4* → MoBr3* + Br*, with no saddle by assumption", "values": "as above"}, {"step": "MoBr4* → MoBr3* + Br*", "rev-vdW-DF2": [-0.58, 0.17, 11.0, 11.3, 11.6], "r²SCAN+rVV10": [-0.58, 0.17, 11.0, 11.3, 11.5], "optB88-vdW": [-0.52, 0.23, 10.4, 10.8, 11.1], "RPBE": [-0.5, 0.31, 9.5, 10.0, 10.4], "bonds_at_the_saddle": "Mo–Br 2.91 Å", "log10_prefactor": 12.8}, {"step": "MoBr4* + Si* → MoBr3* + SiBr*", "rev-vdW-DF2": [-0.31, 0.48, 7.5, 8.5, 9.1], "r²SCAN+rVV10": [-0.37, 0.53, 7.1, 8.1, 8.8], "optB88-vdW": [-0.32, 0.45, 7.9, 8.8, 9.4], "RPBE": [-0.51, 0.42, 8.2, 9.0, 9.6], "bonds_at_the_saddle": "Mo–Br 3.81 Å, Br–Si 2.80 Å", "log10_prefactor": 12.7}, {"step": "MoBr4* → MoBr4(g)", "rev-vdW-DF2": [3.6, 3.6, -18.9, -12.4, -7.8], "r²SCAN+rVV10": [3.33, 3.33, -16.0, -10.0, -5.8], "optB88-vdW": [3.52, 3.52, -18.0, -11.7, -7.2], "RPBE": [1.73, 1.73, 1.1, 4.1, 6.2], "log10_prefactor": 19.3}], "SiH4*": [{"step": "SiH4* → SiH3* + H*", "values": "as above"}, {"step": "SiH4* → SiH4(g)", "rev-vdW-DF2": [1.39, 1.39, 2.0, 4.5, 6.2], "r²SCAN+rVV10": [1.52, 1.52, 0.7, 3.4, 5.3], "optB88-vdW": [1.25, 1.25, 3.5, 5.7, 7.3], "RPBE": [0.84, 0.84, 8.0, 9.4, 10.4], "log10_prefactor": 16.8}, {"step": "SiH4* + Br* → SiH3* + HBr*", "rev-vdW-DF2": [1.11, 1.42, -1.3, 1.2, 3.0], "r²SCAN+rVV10": [1.09, 1.56, -2.7, 0.1, 2.0], "optB88-vdW": [1.19, 1.4, -1.1, 1.4, 3.1], "RPBE": [1.1, 1.3, 0.0, 2.3, 3.9], "bonds_at_the_saddle": "Si–H 2.14 Å, H–Br 1.60 Å", "log10_prefactor": 13.7}]}, "the_precursor_alone": {"about": "One dose and purge of the precursor on the clean face at 400 °C, in rev-vdW-DF2's simulation.", "gases_given_off_less_taken_up_per_nm2": {"MoBr4(g)": -6.1, "SiBr4(g)": 3.8, "Br2(g)": 1.0, "MoBr3(g)": 0.0093, "Br(g)": 0.0078}, "left_on_each_nm2": {"Br*": 3.0, "MoBr3*": 1.3, "MoBr2*": 0.17}, "doubt": "For its gases to leave at 400 °C, the model's crowding has to weaken their binding: Br2's by at least 1.2 eV. On a real face they may stay, or react in another way.", "one_of_its_routes": "MoBr4(g) → MoBr3* + Br*", "steps": [{"step": "MoBr4(g) → MoBr4*", "values": "as above"}, {"step": "MoBr4* → MoBr3* + Br*, with no saddle by assumption", "values": "as above"}]}, "by_thermodynamics": {"about": "Each reactant's most favourable overall reaction by itself or with the film, whatever its rate, among the calculated solids and this network's gases, by rev-vdW-DF2's free energy at 300 °C.", "MoBr4": {"reaction": "1/5 Mo3Si(s) + MoBr4(g) → 8/5 MoBr2(s) + 1/5 SiBr4(g)", "electronic energy, and free energy at 200, 300 and 400 °C with each gas at 1 bar, in eV": {"rev-vdW-DF2": [-2.24, -1.24, -1.04, -0.85], "r²SCAN+rVV10": [-2.16, -1.15, -0.96, -0.76], "optB88-vdW": [-2.36, -1.35, -1.16, -0.96], "RPBE": [-0.94, 0.06, 0.26, 0.45]}, "agreement": "The functionals disagree on the sign at 300 °C, where they differ by up to 1.42 eV, or 166% of its mean size."}, "SiH4": {"reaction": "5/4 Mo3Si(s) + SiH4(g) → 3/4 Mo5Si3(s) + 2 H2(g)", "electronic energy, and free energy at 200, 300 and 400 °C with each gas at 1 bar, in eV": {"rev-vdW-DF2": [-0.94, -1.47, -1.57, -1.67], "r²SCAN+rVV10": [-0.94, -1.47, -1.57, -1.67], "optB88-vdW": [-0.76, -1.29, -1.38, -1.49], "RPBE": [-0.76, -1.28, -1.38, -1.49]}, "agreement": "The functionals agree on the sign at 300 °C, where they differ by up to 0.19 eV, or 13% of its mean size."}}, "decomposition_in_the_gas": {"method": "Single points in Gaussian bases in our DFT code, on PBE0-D3(BJ) structures, for the single steps that a search with the learned potential OrbMol-v2 found likeliest. Saddles have transition-state theory's rates, and bonds that break without one a ceiling, from rejoining at every collision. The rates are for 10 Pa of the vapour in 100 Pa of N2, and are forward ones alone, so less is lost where the products rejoin. Surfaces, chains and routes of several steps aren't counted, and can be far faster. Against 5 measured rates of silanes' and aluminium alkyls' eliminations at high pressure, the rates were off by a mean factor of 18.1 in ωB97M-V, 19.8 in PBE0-D3(BJ) and 86.0 in r²SCAN-D4. As free-energy barriers, in ωB97M-V, 8 differences between them of over 0.2 eV (0.68 on average) were 29% off, and 100% had the right sign. So ωB97M-V missed our pass mark (tenfold, with differences under 50% off and 85% right in sign). No transition metal's rate was checked, nor the slowing at low pressure. These rates aren't in the simulation.", "MoBr4": {"fastest_at_400_°C": "MoBr4 → MoBr3 + Br", "log10 of a ceiling on the calculated channels' forward rate per second at 200, 300 and 400 °C": {"ωB97M-V": [-12.1, -7.7, -4.7], "PBE0-D3(BJ)": [-14.4, -9.6, -6.3], "r²SCAN-D4": [-16.7, -11.4, -7.8], "ωB97M(2)": [-14.8, -9.8, -6.5], "CCSD(T)": [-13.7, -9.0, -5.8]}}, "SiH4": {"fastest_at_400_°C": "SiH4 → SiH2 + H2", "doubts": ["This molecule is one of the check's. At 837 °C and high pressure, ωB97M-V's rate for single molecules is 7.4 times too slow."], "log10 of the calculated channels' forward rate per second at 200, 300 and 400 °C": {"ωB97M-V": [-13.9, -9.4, -6.3], "PBE0-D3(BJ)": [-14.8, -10.2, -6.9], "r²SCAN-D4": [-15.2, -10.5, -7.2], "ωB97M(2)": [-14.9, -10.2, -7.0], "CCSD(T)": [-14.4, -9.8, -6.7]}}}}, "simulated_growth": {"about": "Simulated every 25 °C. Growth is the metal's atoms a nm² in the last cycle, and counts from 0.15. It's unlimited, as in chemical vapour deposition, if it's over 30 or if a dose of the precursor by itself still deposits over a quarter as much after 200 to 1,900 s of it, on the shared steps, which lack any traps or routes that this cycle's add. That deposit may then still be changing, by tenfold or more. What one reactant deposits otherwise is named at about that share, and etching is a net loss of the metal. Such rates assume an endless supply of gas. Self-limited growth needn't be saturated, since the cycle may clear the residues that stop a reactant by itself. A window is where growth is self-limited, the metal's share of the deposit is within 9 at.% of the film's, the precursor doesn't go on depositing with its residues, and no foreign solid is named. One is named only if it's favoured at the end of every dose (in unlimited growth, of the precursor's), among the elements and the incomplete set of compounds, nearly all binary, that were calculated. The face also has to hold over one atom a nm² of each of its foreign elements, even if only in whole ligands, so a solid may be favoured within a window too. Of several, the one that gains most for each of its atoms is named, though another may be more stable. All four functionals put every checked deposition from a halide, a carbonyl or RuO4 too far uphill, by about half of its enthalpy's mean size, so a lack of growth, or etching, may be false even where they agree.", "doubt": "Any metal from the precursor by itself grows at this compound face's rates, though it would soon cover the face, so such growth may be false. MoBr3 leaves as fast as its vapour pressure in the model allows at 400 °C in r²SCAN+rVV10. That rate is an upper bound, and the pressure can be several powers of ten off, so any etching, onset or end of growth there is unsure. In rev-vdW-DF2 at 225 to 400 °C a dose converts or removes nearly all of the main solid in the one layer within reach, so with a deeper reach it might go on.", "rev-vdW-DF2": {"outcomes": {"50 to 200 °C": "self-limited growth, off the film's composition", "225 to 475 °C": "self-limited growth, off the film's composition; a dose converts or removes nearly all of the main solid within reach, so the amounts may depend on that assumed depth", "500 to 650 °C": "unlimited growth, off the film's composition; a dose converts or removes nearly all of the main solid within reach, so the amounts may depend on that assumed depth"}, "°C": [100, 150, 200, 250, 300, 350, 400], "Mo in a cycle": [5.6, 6.1, 8.7, 16, 21, 22, 22], "Si in a cycle": [11, 12, 18, 32, 42, 45, 44], "Mo from the precursor alone": [0.0095, 0, 0.0078, 0, 0.013, 0.091, 0.5]}, "r²SCAN+rVV10": {"outcomes": {"50 °C": "no growth of Mo3Si", "75 to 275 °C": "self-limited growth, off the film's composition", "300 to 650 °C": "self-limited growth, off the film's composition; a dose converts or removes nearly all of the main solid within reach, so the amounts may depend on that assumed depth"}, "°C": [100, 150, 200, 250, 300, 350, 400], "Mo in a cycle": [0.97, 3.9, 5.6, 7.8, 16, 23, 27], "Si in a cycle": [1.9, 7.9, 11, 16, 32, 46, 53], "Mo from the precursor alone": [0, 0, 0, 0.0055, 0, 0, -0.011], "at_50_°C_where_the_cycles_give_no_growth": {"left_on_each_nm2": {"Si*": 18, "MoBr2*": 2.2, "MoBr3*": 0.77, "MoBr*": 0.3}, "most_limiting_step": "MoBr* → Mo* + Br*, in the dose and purge of SiH4. Its barrier on the bare face is 0.96 eV. Made ten times faster both ways, it raises the growth a few cycles later from 0.026 to 0.082, the most of 13 tried that pile up no residue. Over the last 20 of 200 more cycles the mean growth is 0.08 with that haste, and 0.026 without. It makes a bare adatom, which real growth may not need."}}, "optB88-vdW": {"outcomes": {"50 to 175 °C": "self-limited growth, off the film's composition", "200 to 550 °C": "self-limited growth, off the film's composition; a dose converts or removes nearly all of the main solid within reach, so the amounts may depend on that assumed depth", "575 to 650 °C": "unlimited growth, off the film's composition; a dose converts or removes nearly all of the main solid within reach, so the amounts may depend on that assumed depth"}, "°C": [100, 150, 200, 250, 300, 350, 400], "Mo in a cycle": [5.4, 6.1, 11, 14, 20, 21, 20], "Si in a cycle": [11, 12, 21, 28, 40, 41, 41], "Mo from the precursor alone": [0.013, 0.0063, 0.0054, 0, 0, 0.011, 0.073]}, "RPBE": {"outcomes": {"50 °C": "no growth of Mo3Si", "75 to 150 °C": "self-limited growth, off the film's composition", "175 to 475 °C": "self-limited growth, off the film's composition; a dose converts or removes nearly all of the main solid within reach, so the amounts may depend on that assumed depth", "500 to 650 °C": "etching; a dose converts or removes nearly all of the main solid within reach, so the amounts may depend on that assumed depth"}, "°C": [100, 150, 200, 250, 300, 350, 400], "Mo in a cycle": [2.2, 6.1, 8.2, 9.8, 9.8, 9.3, 8.7], "Si in a cycle": [4.4, 12, 16, 20, 20, 18, 17], "Mo from the precursor alone": [0.028, 0, 0, 0, -0.038, "etches all within reach", "etches all within reach"], "at_50_°C_where_the_cycles_give_no_growth": {"left_on_each_nm2": {"SiBr*": 5.3, "MoBr*": 5.2, "Si*": 1.9}, "most_limiting_step": "MoBr* → Mo* + Br*, in the dose and purge of SiH4. Its barrier on the bare face is 1.03 eV. Made ten times faster both ways, it raises the growth a few cycles later from 0.031 to 0.28, the most of 11 tried that pile up no residue. Over the last 20 of 200 more cycles the mean growth is 0.28 with that haste, and 0.031 without. It makes a bare adatom, which real growth may not need."}}, "rev-vdW-DF2, if every adsorbate crowds every other": {"50 to 75 °C": "no growth of Mo3Si", "100 to 225 °C": "self-limited growth, off the film's composition", "250 to 475 °C": "self-limited growth, off the film's composition; a dose converts or removes nearly all of the main solid within reach, so the amounts may depend on that assumed depth", "500 to 625 °C": "unlimited growth, off the film's composition; a dose converts or removes nearly all of the main solid within reach, so the amounts may depend on that assumed depth", "650 °C": "unlimited growth, off the film's composition"}, "rev-vdW-DF2, if a metal atom can join or leave the film with one halogen, as at a kink": {"50 to 75 °C": "self-limited growth, off the film's composition", "100 to 475 °C": "self-limited growth, off the film's composition; a dose converts or removes nearly all of the main solid within reach, so the amounts may depend on that assumed depth", "500 to 650 °C": "unlimited growth, off the film's composition; a dose converts or removes nearly all of the main solid within reach, so the amounts may depend on that assumed depth"}}, "one_simulated_cycle": {"about": "Cycle 9 of rev-vdW-DF2's simulation at 225 °C, on each nm². Only the largest amounts are given.", "doses": [{"dose": "MoBr4", "gases_given_off_less_taken_up": {"MoBr4(g)": -13, "SiBr2(g)": 11, "SiBr4(g)": 4.4}, "left_after_its_purge": {"SiBr3*": 3.1, "MoBr3*": 2.0, "Br*": 1.7}, "change_in_solids": {"MoSi2(s)": -5.0, "Mo5Si3(s)": 2.6, "Mo3Si(s)": 1.0}}, {"dose": "SiH4", "gases_given_off_less_taken_up": {"H2(g)": 94, "SiH4(g)": -48, "SiBr2(g)": 4.7, "SiH3Br(g)": 1.1, "SiH2Br2(g)": 0.4, "SiBr4(g)": 0.011}, "left_after_its_purge": {"Si*": 18, "Br*": 5.7}, "change_in_solids": {"MoSi2(s)": 18, "Mo5Si3(s)": -2.6, "Mo3Si(s)": -1.0}}]}, "simulated_window_up_to_400_°C": {"rev-vdW-DF2": "none", "r²SCAN+rVV10": "none", "optB88-vdW": "none", "RPBE": "none", "agreement": "No functional has one.", "rev-vdW-DF2, if every adsorbate crowds every other": "none", "rev-vdW-DF2, if the steps whose tops weren't found have no barrier": "none", "rev-vdW-DF2, if a metal atom can join or leave the film with one halogen, as at a kink": "none", "self-limited growth, without the window's other conditions": {"rev-vdW-DF2": "50 to 400 °C", "r²SCAN+rVV10": "75 to 400 °C", "optB88-vdW": "50 to 400 °C", "RPBE": "75 to 400 °C"}}}